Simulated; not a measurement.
{"formula": "CsBa2IO6", "space_group": "R-3", "property": "relaxed structure and formation energy", "method": {"name": "r²SCAN", "program": "dft", "known_error": "On oxides and halides in our tests, it missed measured formation enthalpies by 0.07 eV per atom and volumes by 1% on average. Its competing phases and elements may have used any of our builds. Put on one zero, their energies agreed within 0.13 meV per atom in nine of ten, but about one magnetic run in fifty ended in another state."}, "notes": ["A learned potential took the relaxation's first steps, and DFT finished it. No distortion of lower symmetry was looked for, except any that an order of spins or orbitals brings, so the crystal may be unstable against one.", "The values with spin–orbit coupling rest on a further run, with no atom moved. All the others leave it out.", "The hull is built from a list of measured and predicted phases of these elements, in the same method. Most of those were relaxed by a learned potential and then loosely by DFT, which in a few left the potential's cell as it was.", "The formation energy is relative to bcc Cs, bcc Ba, solid I₂ and O₂ molecules.", "The gap in r²SCAN is typically 20 to 30% too narrow, by our tests."], "values": {"formation_energy_eV_per_atom": -1.843, "energy_above_hull_meV_per_atom": 77, "cohesive_energy_eV_per_atom": 4.15, "band_gap_eV": 3.4, "gap_is_direct": false, "least_direct_gap_eV": 3.78, "density_g_per_cm3": 5.63, "volume_Å3_per_atom": 18.59, "magnetic_order": "none", "formation_energy_with_spin_orbit_eV_per_atom": -1.834, "band_gap_with_spin_orbit_eV": 3.41, "least_direct_gap_with_spin_orbit_eV": 3.79, "dimensions_of_bonding": 3, "is_polar": false, "nearest_neighbours_Å": {"I–O": 1.89, "Ba–O": 2.66, "Cs–O": 2.89}, "neighbours": {"Cs": "6 O at 2.89 Å [CsO₆ octahedron, angles 80 to 100°]", "Ba": "6 O (3 at 2.66 and 3 at 2.85 Å) [3 more O at 3.60 Å]", "I": "6 O at 1.89 Å [IO₆ octahedron]", "O": "1 I at 1.89 Å, 2 Ba at 2.66 and 2.85 Å and 1 Cs at 2.89 Å"}, "shortest_distances_of_other_pairs_Å": {"Cs–Ba": 3.9}, "lowest_mixture_of_other_formulas": [{"formula": "Ba5I2O12", "space_group": "Pnma", "share_of_atoms": 0.76, "formation_energy_eV_per_atom": -2.07, "structure_is_from": "the Materials Project"}, {"formula": "Cs5IO6", "space_group": "C2/m", "share_of_atoms": 0.24, "formation_energy_eV_per_atom": -1.275, "structure_is_by_analogy": true}], "energy_above_that_mixture_meV_per_atom": 37}, "structure": {"cell": {"a": 6.595, "c": 14.808}, "sites": [["Cs", "3a", 0, 0, 0], ["Ba", "6c", 0, 0, 0.2633], ["I", "3b", 0, 0, 0.5], ["O", "18f", 0.01, 0.2379, 0.5746]], "relaxed_in": "r²SCAN", "before_relaxation": {"source": "a calculated one from the Alexandria database", "space_group": "R-3", "cell": {"a": 6.669, "c": 15.046}, "sites": [["Cs", "3a", 0, 0, 0], ["Ba", "6c", 0, 0, 0.2651], ["I", "3b", 0, 0, 0.5], ["O", "18f", 0.0103, 0.2384, 0.5747]]}}, "notes_on_the_results": {"notes": ["Through its 6 O, Ba shares a face with 1 I, edges with 3 Ba, and corners with 3 I. Through its 6 O, I shares faces with 2 Ba, and corners with 6 Ba. That count leaves out Cs.", "The crystal lies 77 meV per atom above another structure of this formula, one from our own calculations in space group P4/nmm. That structure has a formation energy of −1.920 eV per atom and 17.5 Å³ per atom, and is listed with 20 atoms in its primitive cell. On its own mesh of k-points, that structure's gap is 3.6 eV in r²SCAN.", "No moments survive from a start with parallel spins.", "The band gap is indirect, from the zone-boundary point k = (0.5, 0, 0.5) to Γ. The least direct gap lies at Γ. Here k is in the reciprocal axes of the conventional cell."]}, "run_times": {"relaxation_and_ground_state": ["The learned potential PET-MAD, first guess at the structure, which DFT may not use (10 atoms): 10 s on 4 vCPUs (AMD EPYC).", "r²SCAN single point, 3 runs (10 atoms): from 5 s (50 k-points) to 10 s (6×6×6 k-mesh) on 4 vCPUs (AMD EPYC), summing to 21 s.", "r²SCAN relaxation (10 atoms, 4×4×4 k-mesh, 5 steps): 10 s on 4 vCPUs (AMD EPYC).", "r²SCAN single point with band energies, 3 runs (10 atoms, 4×4×4 k-mesh): from 7 s (bands at 25 k-points) to 26 s (bands at 80 k-points) on 4 vCPUs (Intel Xeon), summing to 43 s.", "r²SCAN+SOC single point with band energies (10 atoms, 50 k-points, bands at 9 k-points): 11 s on 16 vCPUs (Intel Xeon).", "Together these used 8.5 vCPU-minutes."]}}